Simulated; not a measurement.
{"title": "Zn dissolved in Ti", "series": ["Guests in Ti, between the sites", "Guests in Ti, on the host's site", "Zn in elemental metals, between the sites", "Zn in elemental metals, on the host's site"], "method": "Plane-wave PAW DFT in our DFT code, in a neutral periodic cell of the ideal crystal, of fixed size, at 0 K, with no zero-point energy or spin–orbit coupling. The learned potential PET-OMat-S 1.0 proposed starting structures, and gives none of the values. r²SCAN relaxed them with quicker settings: a 2×2×2 k-mesh, a smearing of 0.2 eV, coarser grids, larger cores for a host's late metals, and plane waves that fade out around 390 eV. r²SCAN's energies are single points at those structures, on a 6×6×5 mesh (interpolated from a coarser one) with that cutoff at 390 eV and a search for lower electronic and magnetic states, and are extrapolated from a smearing of 0.1 eV to none. PBEsol, RPBE and optB86b-vdW gave single points on the coarse mesh, with spin only where r²SCAN has moments and with those structures stretched to each one's own lattice, and take r²SCAN's correction for the mesh.", "definitions": "A solution energy is that of putting one guest atom in the crystal, and is positive where that costs energy. The guest comes from hexagonal close-packed Zn. A removed host atom joins the host. A relaxation volume is by how much the defect would swell the crystal at a fixed shape (which the bulk modulus also assumes), from the cell's pressure. The strain energy is roughly what that swelling would take off the solution energy, and hasn't been taken off. A route's highest saddle includes the making of any vacancy, and so is its activation energy in equilibrium, along its easiest direction. Routes and sites that aren't listed aren't compared, and may be lower.", "known_errors": "These solution energies haven't been checked against measurements. Fast diffusers' activation energies in Ti and Zr were on average 24% off the measured ones. That misses our mark for the values. In tests, a final mesh 1.6 times as dense moved 9 solution energies by 0.03 eV on average (0.9% of their size, and 0.06 eV at most). Cells of twice the size moved 15 solution energies by 0.05 eV on average (1.4% of their size, and 0.19 eV at most). VASP in our DFT code's place moved 9 solution energies by 0.01 eV on average (0.3% of their size, and 0.03 eV at most).", "host": {"name": "Ti", "structure": "hexagonal close-packed", "space_group": "P6_3/mmc (194)", "r²SCAN lattice constants, Å": [2.936, 2.936, 4.639], "r²SCAN bulk modulus, GPa": 117, "supercell": "96 sites, at least 11.74 Å from their images"}, "sites": {"on the Ti site": {"solution energy, eV": {"r²SCAN": -0.32, "PBEsol": -0.31, "RPBE": -0.25, "optB86b-vdW": -0.31}, "agreement": "r²SCAN, PBEsol, RPBE and optB86b-vdW put it from -0.32 to -0.25 eV, a spread of 22% of r²SCAN's value.", "in r²SCAN": {"guest's nearest atoms' distances, Å": {"Ti": [2.84, 2.84, 2.84, 2.84, 2.85, 2.85, 2.91, 2.91, 2.91, 2.91, 2.91, 2.91]}, "guest's moment, μB": 0.0, "relaxation volume, Å³": -4.0, "those distances in the perfect crystal, Å": {"Ti": [2.87, 2.87, 2.87, 2.87, 2.87, 2.87, 2.94, 2.94, 2.94, 2.94, 2.94, 2.94]}, "guest's distance from the site, Å": 0.0, "largest move of a host atom, Å": 0.05, "strain energy of the fixed cell, eV": 0.0, "atoms around the guest (x y z from it, Å)": "Ti 0.00 1.67 2.30; Ti -1.45 -0.84 2.30; Ti -1.45 -0.83 -2.30; Ti 0.00 1.67 -2.30; Ti 1.45 -0.84 2.30; Ti 1.45 -0.84 -2.30; Ti 2.91 0.04 0.00; Ti 1.42 -2.54 0.00; Ti -1.42 -2.54 0.00; Ti 1.49 2.50 0.00; Ti -1.49 2.50 0.00; Ti -2.91 0.04 0.00"}}, "added, as an interstitial": {"solution energy, eV": {"r²SCAN": 1.91, "PBEsol": 1.88, "RPBE": 2.11, "optB86b-vdW": 1.92}, "agreement": "r²SCAN, PBEsol, RPBE and optB86b-vdW put it from 1.88 to 2.11 eV, a spread of 12% of r²SCAN's value.", "in r²SCAN": {"form": "The guest is on a site of Ti, 0.59 Å from its centre. An atom of Ti (2.4 Å from the guest) lies off the sites, 2.16 Å from an atom of Ti.", "guest's nearest atoms' distances, Å": {"Ti": [2.35, 2.57, 2.57, 2.58, 2.58, 2.89, 2.89]}, "guest's moment, μB": 0.0, "relaxation volume, Å³": 15.1, "atoms around the guest (x y z from it, Å)": "Ti -2.04 1.18 0.00; Ti 1.00 -2.37 0.00; Ti 2.55 0.32 0.00; Ti 0.95 -0.55 2.33; Ti 0.95 -0.55 -2.33; Ti 0.93 2.74 0.00; Ti -1.91 -2.17 0.00; Ti -1.97 -0.55 2.34; Ti -0.51 1.98 2.35; Ti -1.97 -0.55 -2.35; Ti -0.51 1.98 -2.35", "strain energy of the fixed cell, eV": 0.05}}}, "compared": {"lowest of these sites": {"r²SCAN": "Ti site", "PBEsol": "Ti site", "RPBE": "Ti site", "optB86b-vdW": "Ti site"}, "each route's highest saddle over the guest on its lowest site, eV": {"as an interstitial": {"r²SCAN": 2.74, "PBEsol": 2.69, "RPBE": 2.76, "optB86b-vdW": 2.69}}}, "run_times": ["r²SCAN relaxation of the perfect supercell, in our DFT code (96 atoms): 96 s on 16 vCPUs (AMD EPYC).", "r²SCAN single points at the full cutoff, on the fine mesh with a search for lower electronic states, and on the coarse mesh, in our DFT code, 7 runs (96 to 97 atoms): 514 to 4,953 s each on 16 vCPUs (AMD EPYC, AMD EPYC 9755, Intel Xeon).", "single points in PBEsol, RPBE, optB86b-vdW, in our DFT code, 3 runs (96 to 97 atoms): 118 to 2,595 s each on 8 vCPUs (AMD EPYC, AMD EPYC 9755, Intel Xeon).", "relaxations of a reference crystal or molecule in each functional, in our DFT code, 4 runs (2 atoms): 5 to 12 s each on 8 vCPUs (AMD EPYC).", "a search for single sites' forms with the learned potential PET-OMat-S 1.0, which only proposes structures (96 atoms): 34 s on 4 vCPUs (Intel Xeon).", "r²SCAN relaxations of one site, in our DFT code (96 atoms): 155 s on 8 vCPUs (AMD EPYC).", "a search for forms and paths with the learned potential PET-OMat-S 1.0, which only proposes structures (97 atoms): 346 s on 8 vCPUs (AMD EPYC).", "a stretch of the search for the lowest path, which is many r²SCAN relaxations and elastic bands, in our DFT code, 7 runs (97 atoms): 1 to 4,121 s each on 16 vCPUs (AMD EPYC, AMD EPYC 9755, Intel Xeon)."]}